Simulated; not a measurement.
{"formula": "Rb2Bi2(SeO3)3F2", "space_group": "Cm", "property": "point defect", "of": {"defect": "Pb on Bi's site", "site": ["Bi", "2a", 0.7115, 0, 0.1821]}, "method": {"name": "HSE06 supercell at one k-point, with the atoms held where r²SCAN left them after a search in PBEsol, and corrected for its size", "program": "VASP 6.6.1, with our DFT code for the band gap and the permittivities, and pydefect 0.10.1 for the correction", "known_error": "Only two deep acceptors' levels were checked, which were 0.06 and 0.13 eV deeper than measured; it binds localised holes less deeply than our study in r²SCAN, by up to 2 eV in the widest gaps."}, "notes": ["Spin–orbit coupling is left out, and could move a level in the 6p shell of Pb by half an eV or more, though hardly one in its 6s shell.", "Only the nearest neighbours are listed, so longer bonds may be left out.", "In such a compound of Bi, HSE06's gap may be too wide as well as too narrow, and the levels' depths err with it.", "The remaining notes are on the crystal's structure and ground state.", "With spin–orbit coupling a gap in r²SCAN is usually too narrow, so it needn't be nearer the real one than the gap without."], "structure": {"cell": {"a": 13.189, "b": 5.971, "c": 7.719, "beta": 92.91}, "sites": [["Rb", "2a", 0, 0, 0], ["Rb", "2a", 0.4246, 0, 0.3419], ["Bi", "2a", 0.1151, 0, 0.5226], ["Bi", "2a", 0.7115, 0, 0.1821], ["Se", "2a", 0.3088, 0, 0.8973], ["Se", "2a", 0.6117, 0, 0.7498], ["Se", "2a", 0.8432, 0, 0.5623], ["O", "2a", 0.1878, 0, 0.8135], ["O", "2a", 0.5843, 0, 0.9635], ["O", "2a", 0.9415, 0, 0.4246], ["O", "4b", 0.0378, 0.2849, 0.6683], ["O", "4b", 0.2723, 0.2842, 0.4775], ["O", "4b", 0.3092, 0.2237, 0.0357], ["F", "4b", 0.0973, 0.2522, 0.2669]], "relaxed_in": "r²SCAN", "starting_structure": "a measured one from the Crystallography Open Database"}, "values": {"host_band_gap_eV": 4.53, "stable_charges": [1, -1], "transition_levels": [{"charges": "+1/-1", "above_valence_band_eV": 1.01, "below_conduction_band_eV": 3.52}]}, "ground_state": {"method": "r²SCAN", "program": "our DFT code", "energy_above_hull_meV_per_atom": 0, "magnetic_order": "none"}, "notes_on_the_results": {"notes": ["Charges from +1 to −1 were calculated, in a supercell of 54 atoms whose images lie 9.8 Å apart. There, at one mean-value k-point, away from Γ, VASP relaxed ten defect structures with PBEsol, and then, with r²SCAN, the best at each charge that the defect held. A relaxation stops, often at its first step in the second functional, once it is predicted to gain under 4 meV more in the first or 8 meV in the second, and that gain is counted. One that runs out of steps may have up to 50 meV left. The size correction (after Kumagai and Oba) uses a static permittivity of 11 to 39 by axis. Of two sites it is on the one that is lowest at a charge of −1, by 0.13 eV in PBEsol. Its other charges were started only there, and on another site its levels may differ.", "VASP then ran HSE06 on four of the defect's structures and on the perfect cell, with the atoms held. Those are the states that were stable in r²SCAN or might become so, and the hybrid hasn't tested any other charge. The valence-band top is the perfect cell's highest level, moved by r²SCAN's step from its k-point to the true top, and the gap of 4.5 eV is HSE06's by our DFT code. These values leave out spin–orbit coupling, which narrows the ground state's gap by 0.69 eV.", "As the Fermi level rises through the gap, the defect's charge goes from +1 to −1. (+1/−1) lies 1.01 eV above the valence-band top and 3.52 eV below the conduction-band bottom. It takes more than one electron at once (negative U), and there the charge 0 lies 0.29 eV higher.", "Counting from the valence-band top, the study from r²SCAN's energies, in the same gap, has (+1/0) at 0.89 eV; (0/−1) at 1.09 eV. That study's energy at a charge of 0 isn't plain r²SCAN's, whose self-interaction tends to spread a carrier. The trapped hole's energy is taken from its orbital, as calculated in the same structure without that carrier.", "At a charge of −1, it has 2 F at 2.38 Å and 5 O at 2.50 to 2.85 Å, where Bi had 2 F at 2.23 Å and 5 O at 2.32 to 2.71 Å. At a charge of +1, it has 2 F at 2.18 Å and 4 O at 2.20 Å, where Bi had 2 F at 2.23 Å and 5 O at 2.32 to 2.71 Å (of which 1 O is now 3.64 Å away), and lies 0.3 Å off the site.", "With self-interaction taken out, the study in r²SCAN traps a hole 1.09 eV from the valence-band top, at a charge of 0. Methods can differ by half an eV or more on such a carrier, even on one structure.", "The remaining notes are on the crystal's structure and ground state.", "Without spin–orbit coupling, a wide gap in r²SCAN of an oxide of Bi is typically within about 10% of the measured edge of absorption."]}, "run_times": {"this_property": ["Our DFT code, r²SCAN single point (18 atoms, 36 k-points): 13 s on 4 vCPUs (AMD EPYC).", "Our DFT code, HSE06 single point with band energies (18 atoms, 30 k-points, bands at 3 k-points): 82 s on 16 vCPUs (AMD EPYC).", "Our DFT code, r²SCAN single point with band energies (18 atoms, 75 k-points, bands at 4 k-points): 53 s on 4 vCPUs (Intel Xeon).", "Our DFT code, r²SCAN DFPT Γ-point phonons, permittivity and Born charges with their ground state (18 atoms, 36 k-points, further k-points of its own for the field's response): 70 s on 16 vCPUs (AMD EPYC).", "pydefect, finite-size charge corrections, 18 runs: 2 to 4 s each on 4 vCPUs, summing to 48 s.", "Its runs, timed or not, include those on the perfect crystal, and the semilocal search for the defect's structures."]}}